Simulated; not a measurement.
{"formula": "Cs2Cd3Te4", "space_group": "Ibam", "property": "spin–orbit splittings at the band edges", "method": {"name": "r²SCAN with spin–orbit coupling", "program": "dft", "known_error": "In our tests on 11 semiconductors with no atom heavier than tellurium, r²SCAN's split-off energies were typically 5% under the measured ones (in Carrier and Wei, arXiv:cond-mat/0403409), while its gaps are usually too narrow, and its spin splittings have had only one test against measurement (Sakano et al., arXiv:1205.3005)."}, "notes": ["The bands, and so the gap, were made self-consistent with spin–orbit coupling, with no atom moved.", "The crystal has an inversion, which with time reversal keeps every level twofold, so no band's spins are split.", "The remaining notes are on the crystal's structure and ground state.", "The gap in r²SCAN+rVV10 is typically 20 to 30% too narrow, by our tests.", "With spin–orbit coupling a gap in r²SCAN+rVV10 is usually too narrow, so it needn't be nearer the real one than the gap without."], "caution": "The crystal's structure or ground state is in some doubt; see the notes after the results.", "structure": {"cell": {"a": 6.716, "b": 13.124, "c": 15.493}, "sites": [["Cs", "8j", 0.2309, 0.3779, 0], ["Cd", "4a", 0, 0, 0.25], ["Cd", "8g", 0, 0.2719, 0.25], ["Te", "16k", 0.2267, 0.8699, 0.3595]], "relaxed_in": "r²SCAN+rVV10", "starting_structure": "a measured one from the Crystallography Open Database"}, "values": {"r²SCAN_gap_without_the_coupling_eV": 2.22, "r²SCAN_gap_with_the_coupling_eV": 2.01, "valence_top_at": "Γ", "conduction_bottom_at": "Γ", "valence_spin_splitting_meV": 0, "valence_spin_splitting_coefficient_α_eV_Å": 0, "conduction_spin_splitting_meV": 0, "conduction_spin_splitting_coefficient_α_eV_Å": 0}, "measured": ["Measured: band gap 2.45 eV (direct)."], "ground_state": {"method": "r²SCAN+rVV10", "program": "dft", "energy_above_hull_meV_per_atom": 0, "magnetic_order": "none"}, "notes_on_the_results": {"notes": ["Without the coupling, the valence edge at Γ has three levels within 160 meV. With it, the second pair of levels there lies 105 meV lower than the first, and the third 780 meV lower. The closest fit to one threefold level has a split-off energy of 719 meV. That doesn't count as a value, since without the coupling another level lies 516 meV lower, and the coupling here may be strong enough to mingle the two.", "Without the coupling, the conduction edge isn't a threefold level that lies clear of the other bands, so it gets no split-off energy.", "The remaining notes are on the crystal's structure and ground state.", "The ground state's band edges weren't searched for again with spin–orbit coupling, so its gap with that may be too wide."]}, "run_times": {"this_property": ["r²SCAN single point, 2 runs (18 atoms): 29 s (24 k-points) and 46 s (72 k-points) on 4 vCPUs (Intel Xeon).", "r²SCAN single point with band energies (18 atoms, 24 k-points, bands at 29 k-points): 10 s on 16 vCPUs (AMD EPYC).", "r²SCAN single point with band energies (18 atoms, 24 k-points, bands at 4 k-points): 19 s on 4 vCPUs (Intel Xeon).", "r²SCAN+SOC single point with band energies (18 atoms, 24 k-points, with a search for the band edges over many further k-points): 31 s on 16 vCPUs (Intel Xeon).", "Together these used 17 vCPU-minutes."]}}